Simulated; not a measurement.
{"molecule": "YCl2(SH)", "what": "The cross section and rate for the ionisation of dichloro(sulfanyl)yttrium by electrons, with its polarisability, in the gas", "formula": "HCl2SY", "ligands": {"SH": "sulfanyl"}, "about": "Each species is calculated as one molecule in vacuum, in its lowest form found. Molecules are chosen to fill series, and some have never been made.", "series": ["The ions of MCl2(SH), in the gas", "The ions of YCl2X, in the gas", "The ions of YCl₃₋ₙ(SH)ₙ, in the gas"], "method": {"structure": "The lowest form found of the neutral, a singlet, from starts that the learned potential OrbMol-v2 proposed. It was relaxed in ωB97X-D3(BJ), in PySCF.", "cross_section": "The binary-encounter-Bethe (BEB) model of Kim and Rudd (Phys. Rev. A 50, 3954), a formula with no fitted constant, on the binding and kinetic energies of Hartree–Fock orbitals from PySCF 2.15.1. Those are in def2-TZVP. The level with the largest share (96%) of the orbital that ωB97X-D3(BJ)'s ion lacks is moved to ωB97M-V's vertical ionisation energy, as is any that lies above that, and the others keep Hartree–Fock's energies, which are often too deep. The rates depend strongly on those levels, so they're rougher than the peak. It's the total over all the ions that a collision gives, but leaves out excitation followed by autoionisation. Orbitals of like energies are listed together. Atoms beyond Ne have that basis uncontracted, and SBKJC core potentials, after Huo and Kim (Chem. Phys. Lett. 319, 576). Ionisation from those cores is left out.", "on_G₀W₀'s_levels": "The same sum, on ωB97X-D3(BJ)'s orbitals in that basis, with their binding energies from PySCF's G₀W₀ (density-fitted, by analytic continuation), and with no level moved. Each estimates a band of the photoelectron spectrum, without spin–orbit coupling, though beyond about 20 eV a real band often breaks up into satellites. Levels that DFT puts deeper than 40 eV only keep DFT's energies, and are marked so. A level's make-up is Löwdin's, in the free atoms' orbitals.", "dipole_and_polarisability": "ωB97M-V without its VV10 term, in PySCF, with all electrons in x2c-TZVPPall and diffuse functions. The polarisability is the electronic part alone, from the dipole in small static fields."}, "checks_against_measurements": ["On 1 measured peak cross section of a transition metal's compound, BEB on Hartree–Fock's levels is off by 0.30 Å² (2.0%), but that is too few to judge. BEB on G₀W₀'s levels is off by 9.7%.", "The rates, and the cross sections away from the peak, aren't checked.", "On 23 measured first photoelectron bands of transition metals' compounds (mostly closed shells), G₀W₀ is off by a mean of 0.25 eV (2.6%) and at most 0.7 eV, which passes the limit of 5% that was set beforehand. Their deeper levels aren't checked.", "On 16 measured polarisabilities (of hydrides, halides, three metallocenes and OsO4), ωB97M-V is off by a mean of 0.31 Å³ (3.6%), which passes the limit of 6% that was set beforehand, as do its trends. It had no case like this one, so this counts as unchecked."], "vertical_ionisation_energy_eV": {"ωB97M-V": 10.05, "PBE0-D3(BJ)": 9.97, "r²SCAN-D4": 9.87, "B2GP-PLYP-D3(BJ)": 9.99, "CCSD(T)": 10.09}, "Hartree–Fock_orbitals_[binding_eV,kinetic_eV,electrons]": [[10.5, 16.8, 2, "moved to the ionisation energy"], [11.2, 20.7, 2], [12.5, 22.3, 4], [12.7, 21.6, 4], [13.2, 25.2, 2], [13.7, 23.5, 2], [14.7, 18.2, 2], [25.5, 12.9, 2], [28.6, 16.1, 4], [37.5, 35.5, 6], [62.6, 24.4, 2]], "BEB_cross_section_Å²": {"12 eV": 0.464, "15 eV": 2.47, "20 eV": 6.19, "30 eV": 10.5, "50 eV": 13.6, "70 eV": 14.0, "100 eV": 13.4, "200 eV": 10.2, "500 eV": 5.84, "1000 eV": 3.5}, "its_peak": {"eV": 67, "Å²": 14.1}, "BEB_rate_coefficient_for_Maxwellian_electrons_m³_per_s": {"kT = 2 eV": {"value": 3.5e-16, "with_the_methods'_highest_and_lowest_ionisation_energies": [3.5e-16, 3.7e-16]}, "kT = 3 eV": {"value": 3.1e-15, "with_the_methods'_highest_and_lowest_ionisation_energies": [3.1e-15, 3.2e-15]}, "kT = 5 eV": {"value": 2.1e-14, "with_the_methods'_highest_and_lowest_ionisation_energies": [2.1e-14, 2.1e-14]}, "kT = 10 eV": {"value": 1.1e-13, "with_the_methods'_highest_and_lowest_ionisation_energies": [1.1e-13, 1.1e-13]}}, "on_G₀W₀'s_levels": {"G₀W₀_levels_[binding_eV,kinetic_eV,electrons,make-up]": [[10.1, 17.2, 2, "88% S 3p"], [10.6, 21.2, 2, "82% S 3p"], [11.8, 22.6, 4, "96% Cl 3p"], [12.1, 21.8, 4, "86% Cl 3p"], [12.4, 25.4, 2, "87% Cl 3p"], [12.9, 23.6, 2, "86% Cl 3p"], [14.0, 18.3, 2, "55% S 3p, 24% H 1s"], [21.8, 13.0, 2, "70% S 3s"], [24.1, 16.0, 4, "88% Cl 3s"], [34.0, 35.6, 6, "97% Y 4p"], [55.5, 24.5, 2, "98% Y 4s", "DFT's"]], "BEB_cross_section_Å²": {"12 eV": 0.567, "15 eV": 3.22, "20 eV": 7.19, "30 eV": 11.9, "50 eV": 15.2, "70 eV": 15.6, "100 eV": 14.7, "200 eV": 11.2, "500 eV": 6.34, "1000 eV": 3.78}, "its_peak": {"eV": 64, "Å²": 15.6}, "BEB_rate_coefficient_for_Maxwellian_electrons_m³_per_s": {"kT = 2 eV": 4.5e-16, "kT = 3 eV": 3.9e-15, "kT = 5 eV": 2.5e-14, "kT = 10 eV": 1.2e-13}, "agreement": "Its first level, at 10.11 eV, is 1% above ωB97M-V's vertical ionisation energy. Its peak is 11% above that on Hartree–Fock's levels, and its rate at kT = 3 eV is 23% above theirs."}, "in_ωB97M-V": {"dipole_moment_D": 0.47, "mean_polarisability_Å³": 13.2}, "atoms_in_ωB97X-D3(BJ)_Å": "Y 0.000 0.000 0.000; Cl 0.670 -2.242 -0.681; Cl 1.335 2.002 -0.389; S -2.197 0.314 1.198; H -1.965 1.636 1.276", "run_times": ["ωB97X-D3(BJ) relaxations of a neutral species, with its vibrations, and its single points in four functionals and with spin–orbit coupling, and its ions at that structure, its Hartree–Fock orbitals and its dipole in small fields, in PySCF (5 atoms): 264 s on 4 vCPUs (AMD EPYC).", "ωB97X-D3(BJ) single points of a neutral and its cation, with the neutral's Hartree–Fock orbitals and G0W0 levels, in PySCF (5 atoms): 57 s on 4 vCPUs (Intel Xeon)."]}